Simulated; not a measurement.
{"formula": "CuZn", "space_group": "Pm-3m", "property": "surface energy and work function", "of": {"face": "(1 1 1)", "terminations": ["Zn, with Cu at 0.84 Å beneath it as cut", "Cu, with Zn at 0.84 Å beneath it as cut"]}, "method": {"name": "r²SCAN on a slab", "program": "dft", "known_error": "In our r²SCAN tests, work functions were 0.2 eV too low on average and up to 0.7 (37 faces of 16 crystals), and five elements' mean surface energies within 21% of measurement; compounds' are untested."}, "notes": ["The surface stress is rough: in our test on one face of a metal, it went from 0.8 to 1.9 N/m with the mesh and the thickness.", "The cut breaks 40.7 Cu–Zn (2.53 Å), 20.3 Cu–Cu (2.92 Å) and 20.3 Zn–Zn (2.92 Å) bonds per nm², for the two new faces together.", "The slab's two sides differ, so its energy and stress are their means, and any pair of numbers is in the order of the terminations.", "The slab is bare and stoichiometric. A learned potential (PET-OMat) chose its cut and starting positions, from which r²SCAN relaxed it, with its middle held. A reconstruction may have been missed, and no other thickness was tried."], "caution": "The crystal's structure or ground state is in some doubt; see the notes after the results.", "values": {"mean_surface_energy_J_per_m2": 1.65, "work_function_eV": [4.28, 4.38], "mean_tensile_surface_stress_averaged_over_directions_N_per_m": 1.2, "outer_atoms_move_out_from_slab_middle_A": [{"Zn": -0.16}, {"Cu": -0.26}]}, "structure": {"cell": {"a": 2.919}, "sites": [["Cu", "1a", 0, 0, 0], ["Zn", "1b", 0.5, 0.5, 0.5]], "relaxed_in": "r²SCAN", "starting_structure": "a measured one from the Crystallography Open Database", "slab": {"atoms": 18, "thickness_A": 15.2, "surface_cell": {"a": 4.13, "b": 4.13, "gamma": 60.0}}}, "ground_state": {"method": "r²SCAN", "program": "dft", "energy_above_hull_meV_per_atom": 2, "magnetic_order": "none"}, "notes_on_the_results": {"notes": ["Another cut of this face gives 1.52 J/m².", "Another cut of this face gives 1.6 J/m².", "The remaining notes are on the crystal's structure and ground state.", "Learned potentials relaxed some other structures of this formula and put them higher, and DFT didn't calculate them, so one may still be lower."]}, "run_times": {"this_property": ["The learned potential PET-OMat, first guess at the structure, which DFT may not use (2 atoms): 7 s on 4 vCPUs (AMD EPYC).", "The learned potential PET-OMat, screening and relaxations of candidate slabs, 3 runs (at most 112 atoms): from 17 s (1 face) to 99 s (7 faces) on 16 vCPUs (AMD EPYC), summing to 2.5 min.", "r²SCAN relaxation in a fixed cell, 6 runs (cell with vacuum): from 9 s (10 atoms, 169 k-points, 4 steps) to 70 s (36 atoms, 54 k-points, 7 steps) on 16 vCPUs (AMD EPYC), summing to 3.2 min.", "r²SCAN single point, 5 runs (cell with vacuum): from 20 s (18 atoms, 196 k-points) to 74 s (36 atoms, 112 k-points) on 16 vCPUs (AMD EPYC), summing to 3.4 min.", "r²SCAN single point, 6 runs: from 11 s (2 atoms, 8,303 k-points) to 59 s (4 atoms, 4,368 k-points) on 4 vCPUs (AMD EPYC), summing to 2.7 min.", "Together these used 2.6 vCPU-hours.", "These runs were for 6 cuts of its faces together."]}}